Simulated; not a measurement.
{"formula": "TiPdCuAu", "space_group": "I-4m2", "property": "Bader charges", "method": {"name": "r²SCAN, with Bader's analysis of the density", "program": "our DFT code", "known_error": "In our tests on over 100 crystals, our DFT code's and VASP's mean charges of an element differed by 0.01 e in the median, and by about 0.3 e at most, in perchlorates, where our DFT code's match a calculation with all the electrons."}, "notes": ["A Bader charge is not an oxidation state: in a salt it's usually smaller, and in an alloy it also counts how the atoms share the space.", "Our own script averages the atoms' charges, and gives any maximum of the density on a bond between two like atoms of a non-metal or metalloid to those atoms.", "Electrons between the atoms, as in an electride, count as an atom's unless the density has a maximum there.", "The values leave out spin–orbit coupling.", "The remaining notes are on the crystal's structure and ground state.", "r²SCAN can give a metal moments that are too large, or that the real one lacks, and can choose the wrong order."], "caution": "The crystal's structure or ground state is in some doubt; see the notes after the results.", "structure": {"cell": {"a": 3.797, "c": 8.218}, "sites": [["Ti", "2a", 0, 0, 0], ["Pd", "2b", 0, 0, 0.5], ["Cu", "2c", 0, 0.5, 0.25], ["Au", "2d", 0, 0.5, 0.75]], "relaxed_in": "r²SCAN", "starting_structure": "a calculated one from the Alexandria database"}, "values": {"mean_charges_e": {"Ti": 1.54, "Pd": -0.66, "Cu": 0.0, "Au": -0.89}, "mean_basin_volumes_Å3": {"Ti": 9.7, "Pd": 17.3, "Cu": 12.4, "Au": 19.7}}, "ground_state": {"method": "r²SCAN", "program": "our DFT code", "energy_above_hull_meV_per_atom": 84, "magnetic_order": "ferromagnetic", "kind_of_order_is_decided_in_this_method": false}, "notes_on_the_results": {"notes": ["The remaining notes are on the crystal's structure and ground state.", "The magnetic order is undecided, since the lowest states are too close to rank with confidence."]}, "run_times": {"this_property": ["Our DFT code, r²SCAN single point with Bader charges (4 atoms, 3,888 k-points, spin-polarised): 1.8 min on 4 vCPUs (AMD EPYC)."]}}